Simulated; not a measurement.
{"property": "core-level binding energies and their shifts (XPS)", "surface": "α-cristobalite SiO₂(101) with 4.9 single silanols per nm²", "species": "What this step leaves on the surface.", "step": "Co-reactant's ligand exchange, on α-cristobalite SiO₂(101) with 4.9 single silanols per nm²: first HfCl₄ binds at O–H and loses Cl as HCl; and in this step H₂O replaces the grafted group's Cl with OH, releasing HCl", "equation": "O–HfCl₃* + H₂O → O–HfCl₂(OH)* + HCl", "notation": "A star marks what is bound to the surface. The atoms before a grafted atom count the surface's hydrogens that its ligands have taken, and it may be bonded to more.", "molecules": ["HfCl₄, hafnium tetrachloride", "H₂O, water", "HCl, hydrogen chloride"], "structure_from": "r²SCAN+rVV10 in our DFT code relaxed it, after a search with a learned potential. In that functional the step's energy is +0.22 eV, where a negative one is downhill. That doesn't show that the step occurs, and the product may have lower forms.", "series": ["Core levels after a step on several surfaces: first HfCl₄ binds at X–H and loses Cl as HCl; and in this step H₂O replaces the grafted group's Cl with OH, releasing HCl, changing the surface", "Core levels after a step on α-cristobalite SiO₂(101) with 4.9 single silanols per nm²: first MCl₄ binds at O–H and loses Cl as HCl; and in this step H₂O replaces the grafted group's Cl with OH, releasing HCl, changing the central atom M", "Core levels after a step on α-cristobalite SiO₂(101) with 4.9 single silanols per nm²: first HfL₄ binds at O–H and loses L as HL; and in this step H₂O replaces the grafted group's L with OH, releasing HL, changing the ligand L", "Core levels after a step on α-cristobalite SiO₂(101) with 4.9 single silanols per nm²: first a precursor of Hf binds at O–H and loses Cl as HCl; and in this step H₂O replaces the grafted group's Cl with OH, releasing HCl, changing the rest of the precursor", "Core levels after a step on α-cristobalite SiO₂(101) with 4.9 single silanols per nm²: first HfCl₄ binds at O–H and loses Cl as HCl; and in this step HY replaces the grafted group's Cl with Y, releasing HCl, changing the molecule HY", "Core levels after a step on α-cristobalite SiO₂(101) with 4.9 single silanols per nm²: H₂O replaces one Cl of grafted HfCl₄ after another, changing the number of ligands already replaced"], "slab": "The slab was cut from the bulk crystal, with two sheets of tetrahedra. Its lowest layers are held at the bulk's places, and their cut bonds are capped with H. Its top was annealed with the learned potential PET-MAD-S 1.6, and r²SCAN+rVV10 then chose among several forms. Here its cell has 65 O, 32 Si, 16 H, Hf and 2 Cl in all, on 1.63 nm², which makes 0.61 of the added species per nm².", "definition": "A binding energy is the energy that takes one electron out of that atom's core shell, with the other electrons relaxed and the nuclei held, as in the main line of an X-ray photoelectron spectrum (XPS). It counts from the clean face's vacuum level, with the substrate's own lines held where they are on the clean face, as spectra are aligned in practice. A measured spectrum counts from the sample's Fermi level, and so lies several eV lower, so it's the distances between the lines here, the substrate's included, that compare with one. A shift is this line less the other, so that a positive one is a higher binding energy. Its initial-state part is the change in the depth of the shell's Kohn–Sham level without a hole, and its final-state part is the rest, which is negative where the hole is better screened. Satellites, multiplets and vibrations are left out.", "method": "Plane-wave PAW DFT in VASP 6.6.1, in r²SCAN, HSE06 and PBEsol, all on that one structure, with a cutoff of 450 eV, real-space projectors, Gaussian smearing of 0.05 eV, the Γ point, and the Coulomb kernel cut off across the vacuum. The PAW files are O, Si_GW, H, Hf_sv_GW and Cl_GW. Each energy is the difference of two self-consistent total energies, with and without the hole (ΔSCF). The hole is spherical and has no spin, and the rest of the core is frozen. The runs have no spin. The electron leaves the slab. Our own classical correction turns the thin slab, with a hole in every cell, into a thick solid with one hole. It treats the hole as a charge in a layered dielectric (after Komsa and Pasquarello, Phys. Rev. Lett. 110, 095505, 2013), whose permittivity is the slab's own answer to a field in r²SCAN. With a hole the bands' fillings are held, with few or no empty bands, so VASP's warnings of too few bands and of their order are expected. The energy is minimised until a step gains under 3 meV, or for at most 16 steps (twice, if those still gain over 30), in PBEsol from the ground state's orbitals, and then in each other functional from the last one's. That aims at the state which grows out of the ground state, though where the hole pulls an empty level down, electrons can drift into it. Charges are Bader's, from critic2, and count the hole's own. They're only a rough guide to a shift, since a hole makes its atom's basin swell, and the border between two atoms of one element moves easily. So a species' gain of Bader electrons overstates what the hole draws from the slab, most of all where its atom is bonded to the surface. A bond here is a distance within about 0.4 Å of the sum of two covalent radii.", "scale": "The calculation gives only differences, so each functional is made to match one measured line of each element, which no shift depends on: Hf 4f7/2 at 14.2 eV from the Fermi level in hafnium (as given by the X-Ray Data Booklet), with HSE06 made to match r²SCAN on HfCl4 gas instead; Cl 2p3/2 at 207.39 eV in HCl gas (as given by Beach, 1985); O 1s at 539.9 eV in H2O gas (as given by Ozaki et al., 2016); Si 2p3/2 at 107.1 eV in SiH4 gas (our estimate from the 107.3 eV that Ozaki et al., 2016 give for Si 2p, which we take for the doublet's centre). ", "known_errors": "Our lab check was on OH, water and small molecules on oxides, half of them on TiO₂. r²SCAN missed 14 measured shifts between two lines of one element in one sample by 0.30 eV on average, or 11% of their mean size (HSE06 by 0.31 eV and PBEsol by 0.29 eV), and by 1.1 at most, and had the right sign in 14 of the 14 of 0.2 eV or more. It missed 4 distances between lines of unlike elements by 0.34 eV on average, or 0.16% (HSE06 by 0.26 eV and PBEsol by 0.53 eV), and by 0.5 at most. That met our own marks. It had no case like this one, with such a species on this sort of substrate, so these values' errors may be larger. A transition metal's own line in a compound is less sure: r²SCAN missed 6 measured shifts of Ti, Cr, Fe and Co between gases by 0.45 eV on average, or 18% (HSE06 by 0.30 eV). The scale of Hf is set in a metallic crystal, and carries over to other materials less well. On such scales r²SCAN's binding energies of gases were off from measurements by -0.1 to +0.1 eV for Sn, -1.2 to -0.3 eV for Ti, -1.1 to -0.3 eV for Cr, +0.3 to +0.4 eV for Fe and +0.2 to +0.9 eV for Co (at most 0.3%), and no other element was tested. A distance between such a line and another element's has that error too, and shifts between like compounds should be surer. On the molecules by which we chose the PAW files, r²SCAN's shifts differed on average from those of all-electron PySCF, whose whole core relaxes, by 0.04 eV for Hf (2%; 3 molecules; 0.25 eV in the final-state part alone), 0.09 eV for Cl (3%; 7 molecules; 0.03 eV in the final-state part alone), 0.03 eV for O (2%; 8 molecules; 0.05 eV in the final-state part alone) and 0.18 eV for Si (7%; 6 molecules; 0.11 eV in the final-state part alone). In tests on a few insulators and semiconductors, a line moved by 0.03 eV on average and 0.16 at most with the holes twice as far apart, at the same coverage (21 holes, in PBEsol); by 0.03 eV on average and 0.10 at most with a thicker slab (9 holes, in PBEsol); by 0.01 eV on average and 0.08 at most with a finer k-mesh (15 holes, in PBEsol); by 0.03 eV on average and 0.13 at most with a cutoff of 600 eV and exact projectors (9 holes, in r²SCAN). Between our thin slabs of one compound, the distance of the substrate's own lines from each other varies by up to about 0.4 eV (0.7 in SrTiO₃). No shift of a surface species from a free molecule was checked against measurements, and such a one also has the error of the face's vacuum level. The lines are for this coverage, and include the field of the species in the other cells. In three PBEsol tests outside metals, a quarter of the coverage moved a line by 0.14 to 0.37 eV, or 14 to 27% of the species' change to the vacuum level. A line also depends on its structure: bonds 0.02 Å shorter moved one molecule's Hf 4f by 0.22 eV.", "substrate": {"about": "Its own lines are of a hole on one atom near the clean slab's middle, which is only 4 Å under its outermost atoms, moved by their initial-state shifts to the mean of that element's atoms there.", "binding_energy_eV": {"Si 2p3/2": {"r²SCAN": 108.64, "HSE06": 108.69, "PBEsol": 108.4}, "O 1s": {"r²SCAN": 537.97, "HSE06": 537.95, "PBEsol": 537.94}}, "electronic_permittivity_in_the_slab's_middle_in_r²SCAN": 2.2, "change_of_the_vacuum_level_from_the_clean_face's_in_r²SCAN_eV": 0.12}, "lines": [{"line": "Hf 4f7/2", "atom": "Hf1", "which_is": "Hf in Cl2HHfO, bonded to O and 2 Cl, and to 2 O of the surface", "atoms_like_it_with_itself": 1, "bond_lengths_ang": {"O": [1.99], "Cl": [2.34, 2.39], "surface O": [1.92, 2.32]}, "height_over_the_clean_face's_outermost_heavy_atom_ang": 1.2, "binding_energy_eV": {"r²SCAN": 23.31, "HSE06": 23.33, "PBEsol": 22.91}, "shifts": [{"from": "free HfCl4's Hf bonded to 4 Cl", "eV": {"r²SCAN": -0.96, "HSE06": -0.94, "PBEsol": -0.97}, "initial-state_part_in_r²SCAN_eV": -0.52, "final-state_part_in_r²SCAN_eV": -0.44}], "in_r²SCAN": {"bader_charge_without_and_with_the_hole_e": [2.52, 2.62], "species'_gain_of_bader_electrons_with_the_hole": 0.32, "correction_for_the_hole's_images_already_included_eV": 2.2}}, {"line": "Cl 2p3/2", "atom": "Cl2", "which_is": "Cl in Cl2HHfO, bonded to Hf", "atoms_like_it_with_itself": 2, "bond_lengths_ang": {"Hf": [2.34]}, "height_over_the_clean_face's_outermost_heavy_atom_ang": 2.9, "binding_energy_eV": {"r²SCAN": 204.92, "HSE06": 204.95, "PBEsol": 204.95}, "shifts": [{"from": "free HfCl4's Cl bonded to Hf", "eV": {"r²SCAN": -1.21, "HSE06": -1.2, "PBEsol": -1.19}, "initial-state_part_in_r²SCAN_eV": -0.71, "final-state_part_in_r²SCAN_eV": -0.5}], "in_r²SCAN": {"bader_charge_without_and_with_the_hole_e": [-0.62, 0.11], "species'_gain_of_bader_electrons_with_the_hole": 0.16, "range_of_the_like_atoms'_initial-state_shifts_from_this_one_eV": [0.0, 0.17], "correction_for_the_hole's_images_already_included_eV": 2.3}}, {"line": "O 1s", "atom": "O3", "which_is": "O in Cl2HHfO, bonded to H and Hf", "atoms_like_it_with_itself": 1, "bond_lengths_ang": {"H": [0.96], "Hf": [1.99]}, "hydrogen_bonds": ["accepted from O, 1.78 Å from the H"], "height_over_the_clean_face's_outermost_heavy_atom_ang": 1.4, "binding_energy_eV": {"r²SCAN": 538.05, "HSE06": 538.04, "PBEsol": 538.07}, "shifts": [{"from": "the substrate's own line", "eV": {"r²SCAN": 0.08, "HSE06": 0.09, "PBEsol": 0.13}, "initial-state_part_in_r²SCAN_eV": 0.14, "final-state_part_in_r²SCAN_eV": -0.06}, {"from": "free H2O's O bonded to 2 H", "eV": {"r²SCAN": -1.84, "HSE06": -1.86, "PBEsol": -1.83}, "initial-state_part_in_r²SCAN_eV": 0.73, "final-state_part_in_r²SCAN_eV": -2.57}], "in_r²SCAN": {"bader_charge_without_and_with_the_hole_e": [-1.28, -0.77], "species'_gain_of_bader_electrons_with_the_hole": 0.16, "correction_for_the_hole's_images_already_included_eV": 2.21}}, {"line": "O 1s", "atom": "O4", "which_is": "surface O bonded to H and Si, and to Hf of the species", "atoms_like_it_with_itself": 1, "bond_lengths_ang": {"H": [0.97], "Si": [1.67], "species Hf": [2.32]}, "height_over_the_clean_face's_outermost_heavy_atom_ang": 0.0, "binding_energy_eV": {"r²SCAN": 539.78, "HSE06": 539.79, "PBEsol": 539.67}, "shifts": [{"from": "the substrate's own line", "eV": {"r²SCAN": 1.81, "HSE06": 1.84, "PBEsol": 1.73}, "initial-state_part_in_r²SCAN_eV": 1.56, "final-state_part_in_r²SCAN_eV": 0.25}], "in_r²SCAN": {"bader_charge_without_and_with_the_hole_e": [-1.44, -0.85], "correction_for_the_hole's_images_already_included_eV": 2.07}}, {"line": "O 1s", "atom": "O5", "which_is": "surface O bonded to Si, and to Hf of the species", "atoms_like_it_with_itself": 1, "bond_lengths_ang": {"Si": [1.62], "species Hf": [1.92]}, "height_over_the_clean_face's_outermost_heavy_atom_ang": -0.3, "binding_energy_eV": {"r²SCAN": 537.43, "HSE06": 537.41, "PBEsol": 537.45}, "shifts": [{"from": "the substrate's own line", "eV": {"r²SCAN": -0.55, "HSE06": -0.54, "PBEsol": -0.5}, "initial-state_part_in_r²SCAN_eV": 0.06, "final-state_part_in_r²SCAN_eV": -0.61}], "in_r²SCAN": {"bader_charge_without_and_with_the_hole_e": [-1.43, -0.82], "correction_for_the_hole's_images_already_included_eV": 2.08}}], "agreement_of_the_functionals": {"shifts_whose_sign_they_agree_on": 5, "shifts_whose_sign_they_disagree_on": 0, "other_shifts_within_0.1_eV_of_zero_in_one_or_more": 1, "their_mean_span": "0.05 eV, or 4% of the shifts' mean size"}, "clean_face's_top_atoms'_binding_energies_in_r²SCAN_eV": ["O bonded to H and Si, 0.3 Å deep: 538.52", "O bonded to 2 Si, 1.3 Å deep: 538.13", "O bonded to 2 Si, 1.9 Å deep: 538.04", "O bonded to 2 Si, 2.9 Å deep: 537.98"], "structure": {"about": "In Å, with z along the outward normal. The atoms with lines are numbered, and the rest of the species and the slab's nearest atoms follow.", "cell_ang": [[12.857, 0.0, 0.0], [-2.052, 12.692, 0.0], [0.0, 0.0, 22.0]], "atoms": ["Hf1 0.00 0.00 0.00", "Cl2 -1.47 -0.54 1.73", "O3 1.08 -1.65 0.23", "O4 1.96 0.28 -1.21", "O5 -1.15 -0.08 -1.53", "Cl 0.47 2.25 0.66", "H 0.87 -2.26 0.95", "H 2.59 -0.40 -0.93", "Si -1.52 -0.67 -3.00", "Si 2.28 1.04 -2.67", "H 1.85 -2.74 -0.95", "H -1.14 3.24 -0.56", "O 0.93 1.84 -2.96", "O -0.68 -2.04 -3.17", "O -1.04 0.43 -4.09", "O 2.51 -0.12 -3.76", "O 3.55 2.01 -2.52", "O -3.07 -1.03 -3.22", "O 2.46 -3.29 -1.48", "O -1.84 3.58 -1.13", "Si -0.26 1.85 -4.07", "O 4.65 -1.32 -2.94"]}, "run_times": ["the ground state of a slab in VASP, in PBEsol and then r²SCAN and then HSE06, with its answer to a field (116 atoms): 2,306 s on 16 vCPUs (AMD EPYC).", "a core hole of a slab in VASP, in PBEsol and then r²SCAN and then HSE06, 5 runs (116 atoms): 677 to 1,077 s each on 16 vCPUs (AMD EPYC)."]}